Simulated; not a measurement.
{"formula": "BaSr2Ga4", "space_group": "Immm", "property": "orbital make-up of the electronic states", "method": {"name": "r²SCAN, with Löwdin's projections of the states", "program": "our DFT code", "known_error": "In our tests on 61 crystals, our DFT code and VASP agreed within 0.05 eV on a centre and 1 point on a share nine times in ten, but another choice of orbitals often changes a share by 10 to 60% of itself, and typically moves a centre by 0.1 eV, or by 0.3 for an early metal's d and 0.7 for a metal's p."}, "notes": ["Our DFT code projects the states on free atoms' orbitals, made orthogonal by Löwdin's method, and our own script averages over energy, so counts and shares are approximate.", "A shell's centre is the mean energy of the middle 80% of its filled states, over all its element's atoms, and its marks are the means around their 10% and 90% points. Its count includes its share of the bonds, so a formally empty shell has one too.", "Energies are from the Fermi level, and states are counted down to −17 eV. A shell may have gaps between its marks, so its centre is a mean and needn't be a level. Weight in a distant band can pull a mark far out, and the centre too.", "Densities of states are of both spins, and are converged to about 5%, except beside narrow peaks and in dips. Those at the Fermi level are averaged over about 0.1 eV, so beside a steep edge they take in its tail.", "The rest of the states lies in shells that aren't named, such as most elements' outer s, or in no orbital, as between the atoms. Most metals' empty p shells aren't projected on, so their neighbours' counts and shares take in part of that weight.", "The empty d shells of Ba and Sr are projected on for the shares, and not for the counts.", "The d shells of Ba and Sr are wide enough to take in part of the neighbours' states, so their weight at the Fermi level can be too high.", "These states are calculated without spin–orbit coupling, which would split Ba 5p."], "structure": {"cell": {"a": 4.408, "b": 4.972, "c": 19.357}, "sites": [["Ba", "2a", 0, 0, 0], ["Sr", "4j", 0.5, 0, 0.1843], ["Ga", "4i", 0, 0, 0.432], ["Ga", "4j", 0.5, 0, 0.3654]], "relaxed_in": "r²SCAN", "starting_structure": "a calculated one from the Alexandria database"}, "values": {"filled_shells": {"Ba 5p": {"electrons_per_atom": 6.0, "centre_eV": -13.44, "lower_mark_eV": -13.6, "upper_mark_eV": -12.8}, "Ga 4s": {"electrons_per_atom": 1.3, "centre_eV": -5.94, "lower_mark_eV": -7.9, "upper_mark_eV": -2.7}, "Ga 4p": {"electrons_per_atom": 2.7, "centre_eV": -1.65, "lower_mark_eV": -5.9, "upper_mark_eV": -0.2}}, "states_at_the_fermi_level_per_eV_per_atom": 0.75, "mean_states_per_eV_per_atom_in_ranges_from_the_fermi_level": {"−1.5 to 0 eV": 0.72, "−0.3 to 0 eV": 0.86, "0 to 0.3 eV": 0.54, "0 to 1.5 eV": 0.5}, "shares_at_the_fermi_level_percent": {"Ga 4p": 59, "Sr 4d": 22, "Ba 5d": 13, "Ga 4s": 1, "the rest": 5}, "states_at_the_fermi_level_per_eV_per_atom_of_its_element": {"Ba 5d": 0.67, "Sr 4d": 0.57, "Ga 4s": 0.008, "Ga 4p": 0.78}}, "ground_state": {"method": "r²SCAN", "program": "our DFT code", "energy_above_hull_meV_per_atom": 31, "magnetic_order": "none"}, "notes_on_the_results": {"notes": ["Within 1.5 eV of the Fermi level the density of states, per eV and atom and averaged over about 0.1 eV, is highest (1.02) at −0.40 eV. It stays above half of that from −1.38 to +0.18 eV. Within 1.5 eV of the Fermi level it is lowest (0.33) at +0.70 eV."]}, "run_times": {"this_property": ["Our DFT code, r²SCAN single point with density of states, 2 runs (7 atoms, 8×8×8 k-mesh, 15×15×15 k-mesh for the density of states): 36 to 62 s each on 16 vCPUs (AMD EPYC).", "Of these, the runs added for the analysis of the shells (methods run: r²SCAN) used 17 vCPU-minutes.", "Of these, the runs added for the analysis of the Fermi level (methods run: r²SCAN) used 9.6 vCPU-minutes.", "A calculation may also rest on runs that weren't added for it."]}}